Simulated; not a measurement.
{"formula": "SrPtZn2Ge", "space_group": "Imm2", "property": "relaxed structure and formation energy", "method": {"name": "r²SCAN", "program": "our DFT code", "known_error": "On alloys and other crystals with few anions or none in our tests, it missed measured formation enthalpies by 0.05 eV per atom and volumes by 1.5% on average. Its competing phases and elements may have used any of our builds. Put on one zero, their energies agreed within 0.13 meV per atom in nine of ten, but about one magnetic run in fifty ended in another state."}, "notes": ["A learned potential took the relaxation's first steps, and DFT finished it. No distortion of lower symmetry was looked for, except any that an order of spins or orbitals brings, so the crystal may be unstable against one.", "The values with spin–orbit coupling rest on a further run, with no atom moved. All the others leave it out. In our tests on six compounds, our DFT code and VASP differed by 0.01 eV per atom on average in the coupling's effect on the formation energy.", "The hull is built from a list of measured and predicted phases of these elements, in the same method. Most of those were relaxed by a learned potential and then loosely by DFT, which in a few left the potential's cell as it was.", "In our tests the cohesive energies of 22 transition metals missed by 0.4 eV per atom on average, and a compound carries its elements' errors in proportion.", "The states at the Fermi level are averaged over about 0.1 eV.", "A label such as Zn1 counts that element's sites, in the structure's order.", "The formation energy is relative to fcc Sr (ferromagnetic in r²SCAN, unlike the real metal; the moments lower that metal by about 8 meV per Sr atom), fcc Pt, hcp Zn and diamond Ge.", "Our list of phases has no other structure of this formula, so none was compared."], "structure": {"cell": {"a": 4.318, "b": 4.358, "c": 10.486}, "sites": [["Sr", "2a", 0, 0, 0], ["Pt", "2b", 0, 0.5, 0.256], ["Zn", "2a", 0, 0, 0.6238], ["Zn", "2b", 0, 0.5, 0.7486], ["Ge", "2a", 0, 0, 0.3753]], "relaxed_in": "r²SCAN", "before_relaxation": {"source": "a calculated one from the Alexandria database", "space_group": "Imm2", "cell": {"a": 4.381, "b": 4.427, "c": 10.491}, "sites": [["Sr", "2a", 0, 0, 0], ["Pt", "2b", 0, 0.5, 0.258], ["Zn", "2a", 0, 0, 0.6235], ["Zn", "2b", 0, 0.5, 0.7475], ["Ge", "2a", 0, 0, 0.3751]]}}, "values": {"formation_energy_eV_per_atom": -0.552, "energy_above_hull_meV_per_atom": 113, "cohesive_energy_eV_per_atom": 3.41, "band_gap_eV": 0.0, "states_at_fermi_level_per_eV_per_atom": 0.48, "unenhanced_sommerfeld_coefficient_mJ_per_K2_per_mol_of_atoms": 1.14, "density_g_per_cm3": 8.18, "volume_Å3_per_atom": 19.73, "magnetic_order": "none", "formation_energy_with_spin_orbit_eV_per_atom": -0.539, "band_gap_with_spin_orbit_eV": 0.0, "states_at_fermi_level_with_spin_orbit_per_eV_per_atom": 0.47, "dimensions_of_bonding": 3, "is_polar": true, "nearest_neighbours_Å": {"Pt–Ge": 2.51, "Zn–Ge": 2.53, "Zn–Zn": 2.54, "Sr–Zn": 3.33}, "neighbours": {"Sr": "8 Zn (4 at 3.33, 2 at 3.39 and 2 at 3.42 Å), 4 Ge at 3.33 Å and 4 Pt (2 at 3.35 and 2 at 3.46 Å) [1 more Ge at 3.94 Å]", "Pt": "2 Ge at 2.51 Å, 6 Zn (2 at 2.57 and 4 at 3.07 Å) and 4 Sr (2 at 3.35 and 2 at 3.46 Å)", "Zn1": "2 Zn at 2.54 Å, 2 Pt at 2.57 Å, 1 Ge at 2.61 Å and 4 Sr at 3.33 Å", "Zn2": "2 Ge at 2.53 Å, 2 Zn at 2.54 Å, 4 Pt at 3.07 Å and 4 Sr (2 at 3.39 and 2 at 3.42 Å)", "Ge": "2 Pt at 2.51 Å, 3 Zn (2 at 2.53 and 1 at 2.61 Å) and 4 Sr at 3.33 Å [1 more Sr at 3.94 Å]"}, "lowest_mixture_of_other_formulas": [{"formula": "PtZn3", "space_group": "I4/mmm", "share_of_atoms": 0.4, "formation_energy_eV_per_atom": -0.441, "structure_is_from": "the Materials Project"}, {"formula": "SrPtGe", "space_group": "P2_13", "share_of_atoms": 0.3, "formation_energy_eV_per_atom": -0.996, "structure_is_from": "the Materials Project"}, {"formula": "SrZnGe", "space_group": "P6_3/mmc", "share_of_atoms": 0.3, "formation_energy_eV_per_atom": -0.63, "structure_is_by_analogy": true}], "energy_above_that_mixture_meV_per_atom": 113}, "notes_on_the_results": {"notes": ["No lower state came from starting with parallel or opposed spins."]}, "run_times": {"relaxation_and_ground_state": ["The learned potential PET-MAD, first guess at the structure, which DFT may not use (5 atoms): 13 s on 4 vCPUs (AMD EPYC).", "Our DFT code, r²SCAN single point, 9 runs: from 10 s (5 atoms, 320 k-points, light settings) to 39 s (10 atoms, 160 k-points, spin-polarised, light settings) on 4 vCPUs (Intel Xeon), summing to 3.1 min.", "Our DFT code, r²SCAN single point, 3 runs (10 atoms, spin-polarised, light settings): from 9 s (256 k-points) to 24 s (216 k-points) on 16 vCPUs, summing to 42 s.", "Our DFT code, r²SCAN relaxation (5 atoms, 432 k-points, 5 steps): 28 s on 4 vCPUs (Intel Xeon).", "Our DFT code, r²SCAN single point with band energies (5 atoms, 480 k-points, bands at 348 k-points): 48 s on 4 vCPUs (Intel Xeon).", "Our DFT code, r²SCAN single point with density of states (5 atoms, 243 k-points, 1,944-point k-mesh for the density of states): 33 s on 4 vCPUs (Intel Xeon).", "Our DFT code, r²SCAN+SOC single point with density of states (5 atoms, 243 k-points, 1,944-point k-mesh for the density of states): 15 s on 16 vCPUs (AMD EPYC).", "Together these used 36 vCPU-minutes."]}}